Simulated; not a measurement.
{"formula": "Mg2B24C", "space_group": "P-4n2", "property": "point defect", "of": {"defect": "P on C's site"}, "method": {"name": "HSE06 supercell at one k-point, with the atoms held where r²SCAN left them after a search in PBEsol, and corrected for its size", "program": "VASP 6.6.1, with our DFT code for the band gap and the permittivities, and pydefect 0.10.1 for the correction", "known_error": "Twenty donors' levels were 0.13 eV from measured ones on average, but the eight deeper than 0.1 eV were 0.3 off and the worst 1.2."}, "notes": ["Charges from +1 to −1 were calculated, in a supercell of 108 atoms whose images lie 10.2 Å apart. There, at one mean-value k-point, away from Γ, VASP relaxed seven defect structures with PBEsol, and then, with r²SCAN, the best at each charge that the defect held. A relaxation stops, often at its first step in the second functional, once it is predicted to gain under 4 meV more in the first or 8 meV in the second, and that gain is counted. One that runs out of steps may have up to 50 meV left. The size correction (after Kumagai and Oba) uses a static permittivity of 10.2.", "Only the nearest neighbours are listed, so longer bonds may be left out.", "The remaining notes are on the crystal's structure and ground state.", "The gap in r²SCAN is typically 20 to 30% too narrow, by our tests."], "caution": "Some of these results are doubtful; see the notes after them.", "values": {"host_band_gap_eV": 3.39, "stable_charges": [1, 0], "transition_levels": [{"charges": "+1/0", "above_valence_band_eV": null, "below_conduction_band_eV": null}]}, "structure": {"cell": {"a": 8.947, "c": 5.077}, "sites": [["Mg", "2a", 0, 0, 0], ["Mg", "2c", 0, 0.5, 0.25], ["B", "8i", 0.0778, 0.2407, 0.9153], ["B", "8i", 0.0797, 0.3252, 0.5985], ["B", "8i", 0.0926, 0.7692, 0.0874], ["B", "8i", 0.0985, 0.6938, 0.4164], ["B", "8i", 0.116, 0.1283, 0.6245], ["B", "8i", 0.2354, 0.2514, 0.4149], ["C", "2b", 0, 0, 0.5]], "relaxed_in": "r²SCAN", "starting_structure": "a calculated one from the Materials Project"}, "ground_state": {"method": "r²SCAN", "program": "our DFT code", "energy_above_hull_meV_per_atom": 0, "magnetic_order": "none"}, "notes_on_the_results": {"notes": ["VASP then ran HSE06 on two of the defect's structures and on the perfect cell, with the atoms held. Those are the states that were stable in r²SCAN or might become so, and the hybrid hasn't tested any other charge. The valence-band top is the perfect cell's highest level, moved by r²SCAN's step from its k-point to the true top, and the gap of 3.4 eV is HSE06's by our DFT code.", "A carrier is widely spread in the hybrid. In so small a cell its exchange with itself and the size correction then make its level too deep, so that isn't settled.", "As the Fermi level rises through the gap, the defect's charge goes from +1 to 0. (+1/0) isn't settled, and came out 3.21 eV above the valence-band top and 0.18 eV below the conduction-band bottom. No negative state was found to be stable in the gap.", "Counting from the valence-band top, the study from r²SCAN's energies, in the same gap, has (+1/0) shallow, about 0.056 eV from the conduction-band bottom by a hydrogen-like model.", "At a charge of +1, it has 4 B at 1.86 Å, where C had 4 B at 1.67 Å. At a charge of 0, with one unpaired electron and 34% of the atoms' spin on four B, it has 4 B at 1.86 Å, where C had 4 B at 1.67 Å.", "At a charge of 0 a carrier has a wide orbital, which in so small a cell gains up to 0.16 eV too much by exchange with itself, so it may be bound that much less.", "At a charge of −1 the extra electrons spread widely from each of the search's usual starting structures that settled in PBEsol, whose conduction band lies too low. So three distorted starting structures were relaxed again at a k-point where that band lies 0.30 eV higher. None gave a settled structure with those electrons localised in the gap. A DX centre isn't ruled out.", "HSE06 often makes so wide a gap too narrow, by a few tenths of an eV or, in the widest, by over 2 eV, so levels may lie further from one edge or both than is given, and one just inside the true gap may be missed."]}, "run_times": {"this_property": ["Our DFT code, r²SCAN single point (54 atoms, 24 k-points): 19 s on 4 vCPUs (AMD EPYC).", "Our DFT code, HSE06 single point with band energies (54 atoms, 45 k-points, bands at 1 k-point): 2.7 min on 16 vCPUs (AMD EPYC).", "Our DFT code, r²SCAN single point with band energies (54 atoms, 54 k-points, bands at 4 k-points): 11 s on 16 vCPUs (AMD EPYC).", "Our DFT code, r²SCAN DFPT Γ-point phonons, permittivity and Born charges with their ground state (54 atoms, 54 k-points, further k-points of its own for the field's response): 3.8 min on 16 vCPUs (AMD EPYC).", "pydefect, finite-size charge corrections, 7 runs: 2 to 3 s each on 4 vCPUs (AMD EPYC), summing to 18 s.", "Its runs, timed or not, include those on the perfect crystal, and the semilocal search for the defect's structures."]}}